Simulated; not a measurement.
{"step": "SiClN(C(CH3)(NCH(CH3)2))(CH(CH3)2)* → SiN(C(CH3)(NCH(CH3)2))(CH(CH3)2)* + Cl*", "face": "CoSi₂(111)", "about": "Part of a network of reactions for the thermal atomic layer deposition of CoSi2 on itself. The slab was cut from the crystal at rev-vdW-DF2's lattice (a = 5.349 Å), and is 10.7 Å thick, with its lowest 50% of atoms held and Si outermost. In rev-vdW-DF2 it had the lowest surface energy of 18 endings of 9 low-index faces that aren't polar, each in its smallest cell, at chemical potentials midway between those of the film's equilibria with its two neighbouring solids. In rev-vdW-DF2's tests of this slab with Cl, CO and an adatom, a finer k-mesh than the energies' moved an energy of adsorption by up to 0.02 eV (1.6%), a wider cell (where the site was the same) by 0.01 eV (1.2%), and more held layers by 0.09 eV (7.5%), where the percentages are of those energies' mean size.", "method": "Plane-wave PAW DFT in our DFT code. rev-vdW-DF2 made the structures and vibrations, from starts that learned potentials proposed, and r²SCAN+rVV10, optB88-vdW and RPBE are single points on those structures. optB88-vdW is close kin to rev-vdW-DF2, so their agreement shows little, and RPBE has no dispersion, so it binds large fragments too weakly. A star marks what is adsorbed. Each fragment is alone in its cell on a clean face, where a film that grows is crowded and rough. Energies are electronic, with no zero-point energy unless they say so. The slab is Co48Si96, with its lowest 72 atoms held, in a cell of 1.49 nm² by 30 Å, with a dipole correction. Its k-mesh is 2×2 shifted for structures and 3×3 shifted for energies, which are extrapolated from a Gaussian smearing of 0.2 eV. Each energy had a search for lower electronic states. rev-vdW-DF2's also tested for a magnet, and the other methods have spin only where it found one. Wavenumbers are with the slab held still, so by the reduced mass the stretch of a bond to one of its atoms is too low, by up to about half where that atom is much the lighter. Reactants and products are each at their lowest found, and apart, from runs that aren't among those timed here. Atoms count as bonded within 1.22 times the sum of their covalent radii plus 0.1 Å, and hollows of different stacking aren't told apart.", "search": "The learned potential PET-MAD began 18 scans and 40 guesses with the bonds half made, and refined the lowest, which it also tried at 24 other places. Another learned potential climbed from 32 copies of the lowest tops. DFT tried 3 of the lowest paths, and a lower one may exist. Moves between sites and conformers are taken to be faster than the step. One calculator jumped between all these structures, which is the likely cause of any warning on its trajectory's energy.", "known_errors": ["Against 15 barriers of small molecules on Ru, Rh, Ir and NiAl, derived from measurements (three are those of functionals that match molecular beams, one of them RPBE), the mean absolute error was 0.41 eV (46% of the mean size) in rev-vdW-DF2, 0.50 (55%) in r²SCAN+rVV10, 0.35 (39%) in optB88-vdW and 0.16 (18%) in RPBE. On average rev-vdW-DF2 put the 7 from the gas 0.56 eV (77%) too low, the 5 splittings on the surface 0.29 eV (31%) too low and the 3 recombinations 0.28 eV (22%) too high. In rev-vdW-DF2, 29 differences between them of over 0.2 eV (0.87 on average) were 58% off, and 86% had the right sign. So rev-vdW-DF2 missed our pass mark (0.2 eV and 25%, with differences under 50% off and 85% right in sign). RPBE met it. Trends between faces are barely tested. No measured case had a halogen, a precursor or a large ligand, or was on Mo or a silicide.", "A random 162 steps were searched again on PET-MAD alone, about three times as hard and from another seed. In rev-vdW-DF2 its top was over 0.1 eV lower (about 14% of a typical barrier) in 24, and that much higher in 11. Only 10 of the lower ones were converged saddles that lead to the products, and those were at most 0.5 eV lower.", "As a test of the program alone, VASP made r²SCAN+rVV10 single points on the same structures for 1099 steps of smaller fragments without spin. Its barriers differed from our DFT code's by a mean 0.004 eV (0.6% of their mean size), and by at most 0.03."], "outcome": "The top is a saddle that was converged on DFT's forces, with a negative curvature along its mode. DFT relaxations from its two sides gave the structures before and after it. Those could stop at 0.05 eV/Å, so either may be a shelf and no true minimum. The saddle's mode hardly changes the reacting Si–Cl distance, so it's mainly another motion, such as a turn, a slide or an approach to the slab.", "top_above_the_reactants_eV": {"rev-vdW-DF2": 0.8, "r²SCAN+rVV10": 0.88, "optB88-vdW": 0.87, "RPBE": 0.78, "range": "0.10 eV, 12% of their mean size (0.08 eV without RPBE)"}, "reaction_energy_eV": {"rev-vdW-DF2": -0.17, "r²SCAN+rVV10": -0.44, "optB88-vdW": 0.0, "RPBE": -0.48, "range": "0.48 eV, 176% of their mean size (0.44 eV without RPBE)", "signs": "too near zero to tell"}, "rates": {"about": "By transition-state theory, at kT/h over the highest in free energy of the top and the two sides, with no tunnelling, diffusion or count of equivalent paths. Where two fragments meet, a constant is per site, and is to be multiplied by both coverages. The adsorbate's atoms vibrate harmonically on a rigid slab, with imaginary modes and those under 50 cm⁻¹ raised to that, which understates the entropy of what is loosely bound.", "°C": [200, 300, 400], "forward": {"rev-vdW-DF2_zero_point_change_to_the_top_eV": -0.02, "rev-vdW-DF2_prefactor_over_the_top_at_300_°C_per_s": "2.8e+12", "log10_rate_constant_per_s": {"rev-vdW-DF2": [4.1, 5.6, 6.6], "r²SCAN+rVV10": [3.2, 4.9, 6.0], "optB88-vdW": [3.4, 5.0, 6.1], "RPBE": [4.4, 5.8, 6.8], "range": [1.2, 0.9, 0.8], "range_without_RPBE": [0.9, 0.7, 0.6]}}, "backward": {"rev-vdW-DF2_zero_point_change_to_the_top_eV": -0.02, "rev-vdW-DF2_prefactor_over_the_top_at_300_°C_per_s": "2.5e+12", "log10_rate_constant_per_s": {"rev-vdW-DF2": [2.2, 4.0, 5.3], "r²SCAN+rVV10": [-1.4, 1.0, 2.7], "optB88-vdW": [3.4, 5.0, 6.1], "RPBE": [-0.8, 1.6, 3.2], "range": [4.8, 4.0, 3.4], "range_without_RPBE": [4.8, 4.0, 3.4]}}}, "in_rev-vdW-DF2": {"apart": {"SiClN(C(CH3)(NCH(CH3)2))(CH(CH3)2)*": "N to 1 Si; Si to 1 Co and 2 Si", "SiN(C(CH3)(NCH(CH3)2))(CH(CH3)2)*": "N to 1 Si; Si to 3 Co and 4 Si", "Cl*": "Cl to 1 Co and 1 Si"}, "along_the_path": {"before": {"eV_against_the_top_on_the_structures_mesh": -0.8, "parting_Si18–Cl19_Å": 2.11, "bonded": "N to 1 Si; Si to 1 Co and 2 Si"}, "top": {"eV_against_the_top_on_the_structures_mesh": 0.0, "parting_Si18–Cl19_Å": 2.17, "bonded": "N to 1 Si; Si to 2 Co and 2 Si"}, "after": {"eV_against_the_top_on_the_structures_mesh": -0.9, "parting_Si18–Cl19_Å": 3.44, "bonded": "N to 1 Si; Si to 3 Co and 4 Si; Cl to 1 Si"}}, "at_the_top": {"bonds_to_the_slab_Å": {"N6–Si(s)": [1.91], "Si18–Si(s)": [2.33, 2.76], "Si18–Co(s)": [2.37, 2.7]}, "own_bonds_Å": {"C1–C5": 1.5, "C5–N6": 1.34, "N6–C7": 1.49, "C7–C9": 1.53, "C7–C13": 1.53, "C5–N17": 1.35, "N17–Si18": 1.85, "Si18–Cl19": 2.17, "N17–C20": 1.5, "C20–C22": 1.53, "C20–C26": 1.53}, "bader_charge_e": -0.29, "bader_charges_e": {"C1": 0.03, "C5": 1.02, "N6": -1.36, "C7": 0.3, "C9": 0.01, "C13": 0.02, "N17": -1.4, "Si18": 1.27, "Cl19": -0.73, "C20": 0.3, "C22": 0.01, "C26": 0.02}, "work_function_eV": {"clean": 5.15, "with_it": 4.07}, "d_band_centre_of_the_bonded_atoms_when_clean_eV": -1.25, "largest_move_of_a_slab_atom_Å": 0.3, "wavenumbers_cm-1": "25i 51 61 67 68 91 100 114 129 146 161 172 183 194 208 217 229 232 252 282 304 326 384 387 403 423 430 465 518 569 580 712 781 821 871 899 909 915 932 933 989 1013 1035 1106 1108 1118 1125 1151 1164 1294 1304 1315 1341 1349 1354 1359 1372 1375 1408 1420 1428 1431 1434 1440 1444 1448 1450 1461 1462 1489 2869 2881 2937 2940 2943 2954 2973 2999 3005 3010 3013 3015 3021 3026 3044 3052 3121", "structure_Å": "C1 0.00 0.00 4.25; H2 -0.91 0.22 4.83; H3 0.60 -0.70 4.84; H4 0.56 0.94 4.13; C5 -0.37 -0.57 2.91; N6 -1.28 0.04 2.15; C7 -2.33 0.93 2.71; H8 -2.89 1.24 1.81; C9 -1.84 2.25 3.33; H10 -0.98 2.65 2.78; H11 -1.57 2.16 4.39; H12 -2.65 2.99 3.26; C13 -3.33 0.16 3.58; H14 -2.89 -0.20 4.52; H15 -4.17 0.81 3.83; H16 -3.71 -0.71 3.03; N17 0.22 -1.69 2.45; Si18 -0.83 -2.73 1.34; Cl19 -1.93 -3.62 2.98; C20 1.48 -2.26 3.02; H21 1.81 -2.95 2.21; C22 2.60 -1.23 3.18; H23 2.59 -0.50 2.35; H24 2.55 -0.68 4.13; H25 3.57 -1.75 3.15; C26 1.29 -3.15 4.25; H27 0.59 -3.97 4.04; H28 0.92 -2.61 5.13; H29 2.26 -3.59 4.50; Si(s) -1.34 -0.25 0.26; Co(s) -2.32 -2.27 -0.45; Co(s) 0.65 -4.07 -0.48; Si(s) -1.53 -4.41 -0.11"}}, "notes": ["Whatever has over nine atoms other than H is in a wider cell than the rest. Each energy is taken against its own cell's clean slab."], "run_times": ["a search for a fragment's poses with the learned potential PET-MAD (173 atoms): 1,489 s on 16 vCPUs (AMD EPYC).", "a search for a step's saddles with the learned potential PET-MAD (173 atoms): 3,151 s on 16 vCPUs (Intel Xeon).", "rev-vdW-DF2 search for a saddle and its ends in our DFT code, with the learned potential PET-MAD choosing the steps, 2 runs (173 atoms): 2,757 to 3,265 s each on 16 vCPUs (Intel Xeon).", "rev-vdW-DF2 relaxation of a slab in our DFT code (144 atoms): 66 s on 16 vCPUs (AMD EPYC).", "rev-vdW-DF2 single point on a slab in our DFT code, with a search for lower electronic states, 3 runs (144 to 173 atoms): 41 to 2,292 s each on 16 vCPUs (AMD EPYC, Intel Xeon).", "r²SCAN+rVV10 single point on a slab in our DFT code, with a search for lower electronic states, 2 runs (144 to 173 atoms): 256 to 677 s each on 16 vCPUs (AMD EPYC, Intel Xeon).", "optB88-vdW single point on a slab in our DFT code, with a search for lower electronic states, 2 runs (144 to 173 atoms): 76 to 96 s each on 16 vCPUs (AMD EPYC).", "RPBE single point on a slab in our DFT code, with a search for lower electronic states, 2 runs (144 to 173 atoms): 65 to 141 s each on 16 vCPUs (AMD EPYC, Intel Xeon).", "searches for saddles and their ends with a learned potential, and not DFT (173 atoms): 43 s on one shared H100.", "rev-vdW-DF2 force constants of an adsorbate by finite differences in our DFT code, 5 runs (173 atoms): 1,181 to 2,923 s each on 16 vCPUs (AMD EPYC, Intel Xeon)."]}